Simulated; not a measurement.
{"formula": "WS2", "space_group": "P6_3/mmc", "property": "refractive index and optical absorption", "method": {"name": "r²SCAN+rVV10 by independent particles, moved to HSE06's gap, without excitons, local fields, phonons or spin–orbit coupling", "program": "dft", "known_error": "In our tests on 54 crystals with direct gaps over 1.2 eV, it missed the refractive index measured below the gap by 3% on average, while Abbe numbers were about a quarter too high, and absorption near the edge was often only half the measured."}, "notes": ["Local fields would lower the index and the absorption most for light polarised perpendicular to its layers. In our tests on four layered semiconductors, that index less the one within the layers was 0.2 to 0.6 too high, so a large birefringence may be half the real one, and a small one many times too small or of the wrong sign. If p, d or f levels of W form a band edge, spin–orbit coupling mixes them, which can shrink the spread between polarisations.", "The onsets share the error of HSE06's gap. In our tests on 150 semiconductors to which it gave 1 to 4 eV, HSE06 missed the measured gap by 0.3 eV on average, and was up to about 1 eV too narrow in ionic ones.", "The remaining notes are on the crystal's structure and ground state.", "A crystal with this formula and space group has been made, but this one began from another, predicted structure, and needn't have the same arrangement of atoms.", "The gap in r²SCAN+rVV10 is typically 20 to 30% too narrow, by our tests."], "caution": "Some of these results are doubtful; see the notes after them.", "values": {"refractive_index_at_long_wavelengths": 3.28, "electronic_permittivity": 10.7, "refractive_index_at_589_nm": 3.84, "refractive_index_at_589_nm_by_polarisation": {"across c": 4.22, "along c": 2.94}, "birefringence_at_long_wavelengths": 0.722, "birefringence_at_589_nm": 1.282, "abbe_number": null, "onset_of_direct_absorption_at_1_per_μm_eV": 2.3, "onset_above_band_gap_eV": 0.64, "onset_of_direct_absorption_at_10_per_μm_eV": 2.32, "direct_absorption_at_589_nm_per_μm": 0, "efficiency_of_an_ideal_solar_cell_0.5_μm_thick_by_direct_absorption_percent": 11.0}, "measured": ["Measured on WS2 (3R, R3m): electronic permittivity 19 (in the basal plane, 298 K, derived from reflectance at 0.83 um).", "Measured: refractive index 3.75 (at 1550 nm, in the basal plane, spectroscopic ellipsometry).", "Measured: refractive index 2.44 (layered, uniaxial, at 1550 nm, along c, spectroscopic ellipsometry).", "Measured: size of the birefringence 1.31 (roughly, optically negative, for light of 1,550 nm, by spectroscopic ellipsometry, on exfoliated multilayer flakes)."], "structure": {"cell": {"a": 3.173, "c": 12.623}, "sites": [["W", "2b", 0, 0, 0.25], ["S", "4f", "1/3", "2/3", 0.1263]], "relaxed_in": "r²SCAN+rVV10", "starting_structure": "a calculated one from the Open Quantum Materials Database"}, "ground_state": {"method": "r²SCAN+rVV10", "program": "dft", "energy_above_hull_meV_per_atom": 6, "magnetic_order": "none"}, "notes_on_the_results": {"notes": ["Every transition is moved up by 0.36 eV, which makes the least direct gap 2.30 eV, as in HSE06. The band gap in HSE06 is 1.66 eV, and without phonons nothing is absorbed between the two.", "The transition across r²SCAN+rVV10's least direct gap, at H, is allowed: its Kane energy 2|p|²/m is 4.03 eV, as a mean over polarisations (6.0 across c and 0.00 along c). Several states lie at each end, and the Kane energy is summed over those at one end.", "Some polarisation reaches 1 per μm at 2.30 eV, and at 3.01 eV all of them do, a spread of 0.71 eV. By axis, it is first reached at 2.30 eV across c and 3.01 eV along c.", "Up to 9 eV, the mean ε₂, smoothed, has peaks of 15 at 3.3 eV and 12 at 5.5 eV.", "The mean index rises by 0.3052 from 656 to 486 nm, for an Abbe number of 9.3, which doesn't count, since the crystal absorbs at or near those wavelengths.", "Sunlight (AM1.5G) offers 23.7 mA/cm² above the band gap of 1.66 eV, of which a film 500 nm thick on a mirror, with no reflection at its front, absorbs 9.0 by direct transitions. With only the radiative loss of a perfect absorber with that gap, a film's efficiency would be 11.0%. With so indirect a gap a real film also absorbs with a phonon's help, as silicon does, and could be far more efficient.", "Spin–orbit coupling, which is left out, narrows the least direct gap by 0.29 eV, and may move the onsets by as much. The absorption at 589 nm could then be much stronger.", "The remaining notes are on the crystal's structure and ground state.", "The crystal lies 6 meV per atom above another structure of this formula, a measured one (COD 9012191) in space group P6_3/mmc too but with its atoms arranged differently."]}, "run_times": {"this_property": ["HSE06 single point with band energies (6 atoms, 243 k-points, bands at 5 k-points): 17 s on 16 vCPUs (AMD EPYC).", "r²SCAN+rVV10 single point with independent-particle optics, 2 runs (6 atoms, 243 k-points): 8 s (1 k-point for the optics, 21 empty bands) and 94 s (33 empty bands) on 4 vCPUs (AMD EPYC).", "Together these used 11 vCPU-minutes."]}}